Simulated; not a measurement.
{"formula": "Li3Sc2(PO4)3", "space_group": "P2_1/c", "property": "spin–orbit splittings at the band edges", "method": {"name": "r²SCAN with spin–orbit coupling", "program": "dft", "known_error": "In our tests on 11 semiconductors with no atom heavier than tellurium, r²SCAN's split-off energies were typically 5% under the measured ones (in Carrier and Wei, arXiv:cond-mat/0403409), while its gaps are usually too narrow, and its spin splittings have had only one test against measurement (Sakano et al., arXiv:1205.3005)."}, "notes": ["The bands, and so the gap, were made self-consistent with spin–orbit coupling, with no atom moved.", "The crystal has an inversion, which with time reversal keeps every level twofold, so no band's spins are split.", "Coordinates of k are in the reciprocal axes of the conventional cell.", "The remaining notes are on the crystal's structure and ground state.", "The gap in r²SCAN is typically 20 to 30% too narrow, by our tests."], "structure": {"cell": {"a": 8.876, "b": 8.803, "c": 15.15, "beta": 126.01}, "sites": [["Li", "4e", 0.1102, 0.2308, 0.3211], ["Li", "4e", 0.2745, 0.0837, 0.1998], ["Li", "4e", 0.3337, 0.7053, 0.2572], ["Sc", "4e", 0.1487, 0.5473, 0.3929], ["Sc", "4e", 0.3521, 0.5345, 0.1067], ["P", "4e", 0.027, 0.2454, 0.9899], ["P", "4e", 0.2465, 0.5962, 0.8475], ["P", "4e", 0.4465, 0.1151, 0.8464], ["O", "4e", 0.028, 0.1369, 0.0701], ["O", "4e", 0.0949, 0.1637, 0.9295], ["O", "4e", 0.1133, 0.0289, 0.2686], ["O", "4e", 0.1551, 0.7448, 0.31], ["O", "4e", 0.1612, 0.1257, 0.5571], ["O", "4e", 0.1712, 0.6969, 0.0971], ["O", "4e", 0.2627, 0.0951, 0.8341], ["O", "4e", 0.3089, 0.562, 0.9621], ["O", "4e", 0.3866, 0.5942, 0.5346], ["O", "4e", 0.4088, 0.6007, 0.8361], ["O", "4e", 0.4512, 0.2241, 0.3082], ["O", "4e", 0.457, 0.5089, 0.2774]], "relaxed_in": "r²SCAN", "starting_structure": "a calculated one from the Materials Project"}, "values": {"r²SCAN_gap_without_the_coupling_eV": 5.49, "r²SCAN_gap_with_the_coupling_eV": 5.49, "valence_top_at": "Γ", "conduction_bottom_at": "near k = (0.33, 0.33, −0.33)", "valence_spin_splitting_meV": 0, "valence_spin_splitting_coefficient_α_eV_Å": 0, "conduction_spin_splitting_meV": 0, "conduction_spin_splitting_coefficient_α_eV_Å": 0}, "ground_state": {"method": "r²SCAN", "program": "dft", "energy_above_hull_meV_per_atom": 19, "magnetic_order": "none"}, "notes_on_the_results": {"notes": ["Without the coupling, neither edge is a threefold level that lies clear of the other bands, so no split-off energy is given."]}, "run_times": {"this_property": ["r²SCAN+SOC single point with band energies (80 atoms, 12 k-points, with a search for the band edges over many further k-points): 89 s on 16 vCPUs (AMD EPYC)."]}}